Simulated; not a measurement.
{"formula": "YN", "space_group": "Fm-3m", "property": "relaxed structure and ground state", "method": {"name": "r²SCAN+rVV10", "program": "dft", "in_general": "The crystal is relaxed with density functional theory in a plane-wave PAW code, using r²SCAN+rVV10, with spin. That is r²SCAN, a meta-GGA functional, with the nonlocal rVV10 term for dispersion forces. DFT starts from a learned potential's guess (PET-MAD or PET-OMat) where that lies near the starting structure, and from the starting structure too where the guess goes far. A few collinear magnetic orders are tried wherever a moment survives, and the relaxation keeps the starting symmetry unless such an order lowers it. All this is at 0 K, for perfectly ordered crystals, without zero-point energy, spin–orbit coupling or a Hubbard U."}, "values": {"volume_Å3_per_atom": 14.57, "density_g_per_cm3": 5.87, "formation_energy_eV_per_atom": -2.035, "cohesive_energy_eV_per_atom": 6.61, "band_gap_eV": 0.54, "least_direct_gap_eV": 0.94, "magnetic_order": "none"}, "structure": {"cell": {"a": 4.885}, "sites": [["Y", "4a", 0, 0, 0], ["N", "4b", 0.5, 0.5, 0.5]], "relaxed_in": "r²SCAN+rVV10", "starting_structure": "a measured one from the Crystallography Open Database", "before_relaxation": {"space_group": "Fm-3m", "cell": {"a": 4.894}, "sites": [["Y", "4a", 0, 0, 0], ["N", "4b", 0.5, 0.5, 0.5]]}}, "measured": ["Measured at an unlisted temperature: a = 4.894 Å (High Temperatures-High Pressures 22, 453, 1990; COD 1538753). The relaxed volume is 0.6% smaller."], "notes_on_the_results": {"notes": ["Relaxed YN: space group Fm-3m, 2 atoms in the primitive cell, 14.57 Å³ per atom, 5.87 g/cm³", "Neighbours: Y has 6 N at 2.44 Å and 12 Y at 3.45 Å [YN₆ octahedron]. N has 6 Y at 2.44 Å.", "Formation energy: −2.035 eV per atom, from hcp Y (space group P6_3/mmc, ferromagnetic in r²SCAN+rVV10, unlike the real metal; the moments lower it by about 40 meV per atom) and N₂ molecules.", "Cohesive energy: 6.61 eV per atom, from free atoms. The elements' own are Y 4.34, N 4.80. The calculated values leave out spin–orbit coupling.", "Magnetism: no moments survive from a start with parallel spins.", "Band gap (r²SCAN+rVV10): 0.54 eV, indirect, from Γ to X. The least direct gap is 0.94 eV, at X."]}, "run_times": {"this_calculation": ["r²SCAN+rVV10 single point, 3 runs (2 atoms): from 2 s (7×7×7 k-mesh, spin-polarised) to 2 s (11×11×11 k-mesh) on 4 vCPUs (AMD EPYC), summing to 6 s.", "r²SCAN+rVV10 relaxation (2 atoms, 9×9×9 k-mesh, 5 steps): 5 s on 4 vCPUs (AMD EPYC).", "r²SCAN+rVV10 single point with band energies, 2 runs (2 atoms, 9×9×9 k-mesh): 2 s (bands at 146 k-points) and 2 s (bands at 5 k-points) on 4 vCPUs (AMD EPYC).", "Together these used 60 vCPU-seconds."]}}